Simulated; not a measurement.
{"material": "amorphous Si₆₈Mg₃₂ oxynitride with 40% N", "nominal_atomic_percent": {"Mg": 13.33, "N": 23.33, "O": 35.0, "Si": 28.33}, "how_its_cells_were_made": "The learned potential PET-MAD-S 1.6 cooled 6 melts of about 101 atoms (starting temperature 3700 to 4200 K) at 82 to 92 K/ps, with its pressure corrected to DFT's, to 45% of their starting temperature, and then to 300 K in a few ps. VASP, in r²SCAN+rVV10 without spin, then relaxed each glass's atoms and volume at 0 K. Springs kept the hot anions from pairing. So fast a quench leaves more disorder than a real glass has, and the composition may really crystallise or unmix.", "cell": "Number 1 of 6. One cell's values scatter about the glass's.", "atoms_in_the_cell": {"Mg": 14, "N": 24, "O": 36, "Si": 29}, "structure": {"method": "A learned potential's quench, last relaxed in r²SCAN+rVV10 by our DFT code.", "cubic_cell_side_angstrom": 10.656, "positions_angstrom": {"Mg": [[0.44, 9.04, 4.02], [5.07, 10.1, 4.87], [6.05, 1.03, 10.35], [0.78, 9.27, 7.14], [3.3, 4.02, 4.73], [6.59, 7.61, 6.42], [8.66, 1.81, 1.06], [4.1, 7.61, 7.24], [7.52, 4.93, 4.88], [3.03, 1.45, 3.52], [2.51, 0.58, 9.04], [9.4, 4.5, 7.79], [4.11, 3.34, 9.96], [7.46, 9.04, 0.64]], "N": [[4.69, 1.92, 0.83], [1.24, 4.68, 4.63], [5.99, 6.1, 3.74], [1.16, 7.27, 3.43], [2.39, 0.56, 1.67], [0.11, 4.2, 9.34], [2.73, 4.92, 10.08], [4.72, 0.3, 3.03], [5.2, 6.84, 1.04], [9.87, 10.1, 7.97], [10.48, 6.2, 1.13], [7.26, 0.14, 8.46], [7.17, 0.21, 1.28], [7.45, 2.67, 9.93], [1.37, 0.41, 4.37], [0.99, 10.22, 10.11], [8.29, 7.84, 7.75], [9.34, 3.87, 5.81], [3.1, 2.19, 5.65], [9.12, 8.6, 10.23], [2.43, 7.43, 0.78], [5.34, 0.79, 6.42], [8.54, 5.59, 9.64], [5.7, 4.98, 9.49]], "O": [[7.77, 6.21, 1.78], [4.02, 8.06, 3.0], [10.32, 6.19, 7.16], [1.9, 4.66, 7.52], [9.56, 10.49, 3.99], [4.6, 0.41, 9.06], [10.32, 2.57, 3.7], [6.95, 10.45, 4.01], [9.11, 2.35, 7.91], [1.98, 6.99, 6.16], [7.25, 4.28, 7.69], [0.41, 1.85, 6.38], [4.09, 7.19, 9.32], [5.49, 8.98, 7.58], [4.36, 9.5, 0.77], [5.39, 3.73, 5.83], [5.32, 6.06, 7.0], [2.15, 10.61, 7.05], [0.5, 9.04, 1.86], [3.44, 5.99, 4.44], [6.57, 2.27, 2.89], [10.34, 8.35, 5.77], [8.16, 6.65, 5.52], [1.65, 7.09, 8.68], [9.26, 0.78, 10.1], [2.38, 2.49, 9.13], [7.89, 9.53, 6.06], [5.9, 4.34, 1.6], [6.74, 7.6, 9.84], [9.29, 5.01, 3.56], [3.96, 3.2, 3.12], [9.26, 4.07, 1.1], [8.41, 1.38, 5.64], [4.9, 8.11, 5.33], [10.5, 0.84, 1.87], [4.71, 3.16, 7.95]], "Si": [[9.31, 7.3, 6.42], [1.04, 10.48, 1.11], [10.05, 9.97, 9.65], [5.56, 10.58, 7.84], [3.97, 8.02, 1.39], [6.37, 0.62, 2.68], [4.66, 7.03, 4.11], [8.34, 7.34, 9.4], [7.25, 4.3, 9.42], [10.36, 4.06, 4.48], [5.46, 6.56, 10.02], [2.64, 6.55, 9.97], [5.21, 2.94, 2.14], [1.79, 6.24, 4.54], [9.19, 5.46, 2.03], [1.81, 1.11, 5.92], [8.27, 1.5, 9.0], [8.32, 9.61, 7.68], [9.53, 2.3, 6.35], [0.98, 7.41, 1.76], [4.0, 0.37, 1.46], [8.24, 10.63, 4.93], [6.16, 5.87, 2.11], [0.04, 1.02, 3.5], [1.74, 3.96, 9.09], [1.3, 6.13, 7.38], [9.99, 5.01, 10.51], [5.6, 4.52, 7.44], [4.62, 2.3, 6.45]]}}, "density": {"method": "The volume that VASP's r²SCAN+rVV10 gave after the learned potential's quench.", "known_error": "It was 4% from the measured density (root mean square) in 45 oxide glasses and dense films.", "g_per_cm3": 2.84}, "thermal_conductivity": {"method": "Calculated by the harmonic theory of Allen and Feldman, in r²SCAN+rVV10 without spin, by our plane-wave PAW DFT code. That relaxed the cell's atoms again at its volume, to 0.003 eV/Å, and found its force constants by perturbation theory, at 500 eV and Γ. They were interpolated to 4×4×4 wavevectors, with the long-ranged forces of the Born charges. A mode's diffusivity sums its couplings to the others by the heat flux, and we gave that sum's delta function a Gaussian's standard deviation of 1.5 meV, which is four spacings of the lower half of the modes. The modes have Bose–Einstein statistics, and the structure is frozen at every temperature. Anharmonicity, the long free paths of sound waves, any electrons' heat and a film's interfaces are left out.", "known_error": "It usually reads low, and it failed its check on films. For about 55 bulk oxide glasses at room temperature, it gave a median 0.8 of the measured value, and 0.65 to 1.1 for eight in ten. About a quarter of those were measured as diffusivities, which we multiplied by our own heat capacities. For 19 oxide and nitride films the median was 0.8 too, but that range was 0.5 to 1.6, and it predicted the changes between one laboratory's films no better than assuming none. In–Zn and In–Ga–Zn oxides read 0.45 to 0.75, and no oxide of Hf or Zr could be checked. Other temperatures are nearly unchecked, and the cold values can be much lower still, as Si₃N₄'s was at 100 K.", "at_300_k_w_per_m_k": 1.09, "along_x_y_and_z_at_300_k_w_per_m_k": [1.13, 1.08, 1.06], "by_temperature_w_per_m_k": {"100 K": 0.458, "150 K": 0.699, "200 K": 0.873, "250 K": 0.999, "300 K": 1.09, "400 K": 1.21, "500 K": 1.29, "600 K": 1.34}}, "dielectric_response": {"method": "Perturbation theory in r²SCAN+rVV10 by our DFT code, on a shifted 2×2×2 mesh, with the ions' part from the harmonic modes at Γ. One soft mode can dominate that part in a cell.", "known_error": "These weren't themselves checked against measurements. In 356 oxide cells both constants were a median 2% above those of a method in VASP, whose static constant erred by about 25% against measured oxides. That one was 1.6 to 1.8 times too high for five of nine films with much La or Zr, and only 0.4 to 0.6 of the four highest measured constants, those of Nb₂O₅, SrTa₂O₆, LaLuO₃ and a bismuth borate.", "electronic_dielectric_constant": 3.11, "static_dielectric_constant": 8.07, "mean_born_charges_e": {"Mg": 2.09, "N": -2.18, "O": -1.88, "Si": 3.13}}, "run_times": ["r²SCAN+rVV10 relaxation, perturbation theory with a field and Allen–Feldman sums in our DFT code (103 atoms): 465 s on 16 vCPUs (AMD EPYC)."]}